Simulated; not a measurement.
{"formula": "BaGeO3", "space_group": "P2_12_12_1", "property": "Raman spectrum", "method": {"name": "harmonic modes at Γ, from force constants, Born charges and Raman tensors by perturbation theory in r²SCAN, with Placzek's formula for a powder's areas at 532 nm and 300 K, off resonance", "program": "The DFT code, with our own scripts for the modes, their symmetries and their areas", "known_error": "In our tests on 40 insulators, half of 110 measured Raman lines were met within 1.4%, and nine in ten within 7%; the line of largest area was the one that is measured strongest in 8 of 10 crystals (whose spectra we took from memory), and no efficiency was set against a measured one."}, "notes": ["Strongest means of largest area. Widths aren't calculated, and a narrow line may stand taller.", "Only a few kinds of bond are examined in naming a mode's motion, so it may also stretch others.", "The remaining notes are on the crystal's structure and ground state.", "A real form can lie above another if it is made at high pressure or temperature. DFT can also misrank two forms, as r²SCAN puts rutile above anatase, and hcp Co above bcc.", "The gap in r²SCAN is typically 20 to 30% too narrow, by our tests."], "caution": "Some of these results are doubtful; see the notes after them.", "values": {"lines_allowed_by_symmetry": 57, "strongest_line_cm-1": 787, "strongest_line_percent_of_area": 27, "strongest_line_efficiency_1e-9_per_cm_per_sr": 93, "total_efficiency_1e-9_per_cm_per_sr": 340, "lines": [{"frequency_cm-1": 38, "symmetry": "B1", "area_percent_of_strongest": null, "kinetic_energy_and_motion": "Ba 47%, Ge 33%, O 20%"}, {"frequency_cm-1": 40, "symmetry": "A", "area_percent_of_strongest": null, "kinetic_energy_and_motion": "Ba 53%, Ge 30%, O 17%"}, {"frequency_cm-1": 64, "symmetry": "A", "area_percent_of_strongest": 5, "kinetic_energy_and_motion": "Ba 84%"}, {"frequency_cm-1": 64, "symmetry": "B2", "area_percent_of_strongest": "<1", "kinetic_energy_and_motion": "Ba 75%, O 24%"}, {"frequency_cm-1": 71, "symmetry": "B1", "area_percent_of_strongest": "<1", "kinetic_energy_and_motion": "Ba 93%"}, {"frequency_cm-1": 74, "symmetry": "B3", "area_percent_of_strongest": "<1", "kinetic_energy_and_motion": "Ba 75%"}, {"frequency_cm-1": 80, "symmetry": "B2", "area_percent_of_strongest": 2, "kinetic_energy_and_motion": "Ba 95%"}, {"frequency_cm-1": 88, "symmetry": "A", "area_percent_of_strongest": 4, "kinetic_energy_and_motion": "Ba 83%, O 15%"}, {"frequency_cm-1": 96, "symmetry": "B3", "area_percent_of_strongest": 1, "kinetic_energy_and_motion": "Ba 62%, Ge 23%, O 16%"}, {"frequency_cm-1": 100, "symmetry": "A", "area_percent_of_strongest": "<1", "kinetic_energy_and_motion": "Ba 45%, Ge 32%, O 23%"}, {"frequency_cm-1": 103, "symmetry": "B1", "area_percent_of_strongest": "<1", "kinetic_energy_and_motion": "Ba 40%, O 31%, Ge 29%"}, {"frequency_cm-1": 109, "symmetry": "B2", "area_percent_of_strongest": "<1", "kinetic_energy_and_motion": "Ge 66%, O 27%"}, {"frequency_cm-1": 110, "symmetry": "B3", "area_percent_of_strongest": "<1", "kinetic_energy_and_motion": "Ba 67%, O 19%"}, {"frequency_cm-1": 122, "symmetry": "B2", "area_percent_of_strongest": "<1", "kinetic_energy_and_motion": "Ba 37%, O 36%, Ge 27%"}, {"frequency_cm-1": 129, "symmetry": "B3", "area_percent_of_strongest": 2, "kinetic_energy_and_motion": "O 49%, Ba 26%, Ge 25%"}, {"frequency_cm-1": 130, "symmetry": "B1", "area_percent_of_strongest": 1, "kinetic_energy_and_motion": "Ba 58%, O 24%, Ge 18%"}, {"frequency_cm-1": 135, "symmetry": "A", "area_percent_of_strongest": 7, "kinetic_energy_and_motion": "O 46%, Ge 38%, Ba 17%"}, {"frequency_cm-1": 166, "symmetry": "B2", "area_percent_of_strongest": "<1", "kinetic_energy_and_motion": "O 68%, Ba 29%"}, {"frequency_cm-1": 180, "symmetry": "A", "area_percent_of_strongest": 2, "kinetic_energy_and_motion": "O 64%, Ge 30%"}, {"frequency_cm-1": 180, "symmetry": "B1", "area_percent_of_strongest": 4, "kinetic_energy_and_motion": "O 84%"}, {"frequency_cm-1": 186, "symmetry": "B3", "area_percent_of_strongest": "<1", "kinetic_energy_and_motion": "O 84%"}, {"frequency_cm-1": 191, "symmetry": "A", "area_percent_of_strongest": 9, "kinetic_energy_and_motion": "O 77%, Ge 17%"}, {"frequency_cm-1": 205, "symmetry": "B2", "area_percent_of_strongest": 5, "kinetic_energy_and_motion": "O 65%, Ge 34%"}, {"frequency_cm-1": 207, "symmetry": "B3", "area_percent_of_strongest": 4, "kinetic_energy_and_motion": "O 51%, Ge 41%"}, {"frequency_cm-1": 208, "symmetry": "B1", "area_percent_of_strongest": 1, "kinetic_energy_and_motion": "O 67%, Ge 29%"}, {"frequency_cm-1": 267, "symmetry": "B1", "area_percent_of_strongest": 25, "kinetic_energy_and_motion": "O 79%, Ge 20%"}, {"frequency_cm-1": 267, "symmetry": "B2", "area_percent_of_strongest": 2, "kinetic_energy_and_motion": "O 79%, Ge 19%"}, {"frequency_cm-1": 273, "symmetry": "B3", "area_percent_of_strongest": 7, "kinetic_energy_and_motion": "O 69%, Ge 30%"}, {"frequency_cm-1": 276, "symmetry": "A", "area_percent_of_strongest": 16, "kinetic_energy_and_motion": "O 82%, Ge 15%"}, {"frequency_cm-1": 282, "symmetry": "B3", "area_percent_of_strongest": 4, "kinetic_energy_and_motion": "O 70%, Ge 29%"}, {"frequency_cm-1": 286, "symmetry": "A", "area_percent_of_strongest": 9, "kinetic_energy_and_motion": "O 69%, Ge 29%"}, {"frequency_cm-1": 299, "symmetry": "B1", "area_percent_of_strongest": 4, "kinetic_energy_and_motion": "O 88%"}, {"frequency_cm-1": 323, "symmetry": "A", "area_percent_of_strongest": 2, "kinetic_energy_and_motion": "O 83%, Ge 17%"}, {"frequency_cm-1": 325, "symmetry": "B3", "area_percent_of_strongest": "<1", "kinetic_energy_and_motion": "O 88%"}, {"frequency_cm-1": 326, "symmetry": "B2", "area_percent_of_strongest": 1, "kinetic_energy_and_motion": "O 92%"}, {"frequency_cm-1": 334, "symmetry": "B1", "area_percent_of_strongest": 11, "kinetic_energy_and_motion": "O 61%, Ge 39%"}, {"frequency_cm-1": 336, "symmetry": "B2", "area_percent_of_strongest": 5, "kinetic_energy_and_motion": "O 64%, Ge 36%"}, {"frequency_cm-1": 336, "symmetry": "A", "area_percent_of_strongest": 20, "kinetic_energy_and_motion": "O 77%, Ge 23%"}, {"frequency_cm-1": 376, "symmetry": "B3", "area_percent_of_strongest": 1, "kinetic_energy_and_motion": "O 83%"}, {"frequency_cm-1": 385, "symmetry": "B2", "area_percent_of_strongest": "<1", "kinetic_energy_and_motion": "O 79%, Ge 20%"}, {"frequency_cm-1": 391, "symmetry": "B1", "area_percent_of_strongest": "<1", "kinetic_energy_and_motion": "O 78%, Ge 21%"}, {"frequency_cm-1": 482, "symmetry": "A", "area_percent_of_strongest": 84, "kinetic_energy_and_motion": "O 80%, Ge 20%; stretches Ge–O"}, {"frequency_cm-1": 482, "symmetry": "B3", "area_percent_of_strongest": "<1", "kinetic_energy_and_motion": "O 80%, Ge 20%; stretches Ge–O"}, {"frequency_cm-1": 574, "symmetry": "B1", "area_percent_of_strongest": "<1", "kinetic_energy_and_motion": "O 81%, Ge 19%; stretches Ge–O"}, {"frequency_cm-1": 590, "symmetry": "B2", "area_percent_of_strongest": "<1", "kinetic_energy_and_motion": "O 85%, Ge 15%; stretches Ge–O"}, {"frequency_cm-1": 701, "symmetry": "A", "area_percent_of_strongest": 9, "kinetic_energy_and_motion": "O 94%; stretches Ge–O"}, {"frequency_cm-1": 701, "symmetry": "B3", "area_percent_of_strongest": "<1", "kinetic_energy_and_motion": "O 94%; stretches Ge–O"}, {"frequency_cm-1": 735, "symmetry": "B1", "area_percent_of_strongest": "<1", "kinetic_energy_and_motion": "O 87%; stretches Ge–O"}, {"frequency_cm-1": 762, "symmetry": "B2", "area_percent_of_strongest": "<1", "kinetic_energy_and_motion": "O 84%, Ge 16%; stretches Ge–O"}, {"frequency_cm-1": 778, "symmetry": "A", "area_percent_of_strongest": 8, "kinetic_energy_and_motion": "O 77%, Ge 23%; stretches Ge–O"}, {"frequency_cm-1": 781, "symmetry": "B1", "area_percent_of_strongest": 1, "kinetic_energy_and_motion": "O 78%, Ge 22%; stretches Ge–O"}, {"frequency_cm-1": 781, "symmetry": "B2", "area_percent_of_strongest": "<1", "kinetic_energy_and_motion": "O 87%; stretches Ge–O"}, {"frequency_cm-1": 786, "symmetry": "B3", "area_percent_of_strongest": "<1", "kinetic_energy_and_motion": "O 85%; stretches Ge–O"}, {"frequency_cm-1": 787, "symmetry": "A", "area_percent_of_strongest": 100, "kinetic_energy_and_motion": "O 91%; stretches Ge–O"}, {"frequency_cm-1": 798, "symmetry": "B1", "area_percent_of_strongest": "<1", "kinetic_energy_and_motion": "O 98%; stretches Ge–O"}, {"frequency_cm-1": 800, "symmetry": "B3", "area_percent_of_strongest": 2, "kinetic_energy_and_motion": "O 82%, Ge 17%; stretches Ge–O"}, {"frequency_cm-1": 809, "symmetry": "B2", "area_percent_of_strongest": "<1", "kinetic_energy_and_motion": "O 89%; stretches Ge–O"}], "optical_modes_by_where_symmetry_allows_them": {"Raman": "15A", "Raman and infrared": "14B1 + 14B2 + 14B3"}, "mean_electronic_permittivity": 3.07}, "structure": {"cell": {"a": 4.625, "b": 5.735, "c": 12.875}, "sites": [["Ba", "4a", 0.2237, 0.1828, 0.3606], ["Ge", "4a", 0.1742, 0.8074, 0.5762], ["O", "4a", 0.2099, 0.2865, 0.9492], ["O", "4a", 0.2368, 0.1026, 0.5884], ["O", "4a", 0.2443, 0.6156, 0.6757]], "relaxed_in": "r²SCAN", "starting_structure": "a calculated one from the Materials Project"}, "ground_state": {"method": "r²SCAN", "program": "dft", "energy_above_hull_meV_per_atom": 15, "magnetic_order": "none"}, "notes_on_the_results": {"notes": ["Its lines under 50 cm⁻¹ aren't counted among the strongest, in the shares or in the efficiencies. They lie close to the laser's own line, and their areas go nearly as the inverse square of an unsure frequency. As calculated, and in percent of the strongest line above 50 cm⁻¹, those areas are under 1 at 38 and under 1 at 40 cm⁻¹.", "The line at 482 cm⁻¹ is 84% as strong as the strongest, so a small error could make them change places.", "In the vibration at 787 cm⁻¹, with the largest move of an atom taken as 0.1 Å, the first-order changes of length include −0.03 to +0.11 Å for Ge–O (1.72 to 1.81 Å long, and changing most at 1.72) and −0.07 to 0.00 Å for Ba–O (2.65 to 2.99 Å long, and changing most at 2.65).", "Polar modes are given at their transverse frequencies, with only the Raman area that is scattered within about 15 cm⁻¹ of those. Their longitudinal and oblique waves scatter at other frequencies, up to 840 cm⁻¹, and are left out of the lines, the total and the shares.", "A separate calculation of its harmonic spectrum, by frozen waves, found no imaginary mode at its own wavevectors.", "The remaining notes are on the crystal's structure and ground state.", "The crystal lies 15 meV per atom above another structure of this formula, one from OQMD in space group C2/c."]}, "run_times": {"this_property": ["r²SCAN DFPT Γ-point phonons, permittivity and Born charges with their ground state (20 atoms, 24 k-points, further k-points of its own for the field's response): 7.3 min on 4 vCPUs (Intel Xeon Platinum 8259CL).", "r²SCAN DFPT Raman tensors and χ⁽²⁾ with their ground state (20 atoms, 24 k-points, 40-point k-mesh for the density and further k-points of its own for the field's response): 67 s on 16 vCPUs (AMD EPYC).", "Together these used 47 vCPU-minutes."]}}